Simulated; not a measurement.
{"formula": "Sr2BiScO6", "space_group": "P2_1/c", "property": "point defect", "of": {"defect": "F on O's site", "site": ["O", "4e", 0.1758, 0.0187, 0.2499]}, "method": {"name": "HSE06 supercell at one k-point, with the atoms held where r²SCAN left them after a search in PBEsol, and corrected for its size", "program": "VASP 6.6.1, with our DFT code for the band gap and the permittivities, and pydefect 0.10.1 for the correction", "known_error": "Twenty donors' levels were 0.13 eV from measured ones on average, but the eight deeper than 0.1 eV were 0.3 off and the worst 1.2."}, "notes": ["Only the nearest neighbours are listed, so longer bonds may be left out.", "In such a compound of Bi, HSE06's gap may be too wide as well as too narrow, and the levels' depths err with it.", "The remaining notes are on the crystal's structure and ground state.", "The gap in r²SCAN is typically 20 to 30% too narrow, by our tests."], "caution": "Some of these results are doubtful; see the notes after them.", "values": {"host_band_gap_eV": 3.71, "stable_charges": null, "transition_levels": [{"charges": "+1/-1", "above_valence_band_eV": null, "below_conduction_band_eV": null}]}, "structure": {"cell": {"a": 5.784, "b": 5.827, "c": 10.031, "beta": 125.2}, "sites": [["Sr", "4e", 0.2572, 0.0334, 0.7501], ["Bi", "2a", 0, 0, 0], ["Sc", "2d", 0.5, 0, 0.5], ["O", "4e", 0.1758, 0.0187, 0.2499], ["O", "4e", 0.2512, 0.7135, 0.0391], ["O", "4e", 0.3257, 0.2134, 0.0391]], "relaxed_in": "r²SCAN", "starting_structure": "a calculated one from the Alexandria database"}, "ground_state": {"method": "r²SCAN", "program": "our DFT code", "energy_above_hull_meV_per_atom": 0, "magnetic_order": "none"}, "notes_on_the_results": {"notes": ["Charges from +1 to −1 were calculated, in a supercell of 80 atoms whose images lie 11.6 Å apart. There, at one mean-value k-point, away from Γ, VASP relaxed eleven defect structures with PBEsol, and then, with r²SCAN, the best at each charge that the defect held. A relaxation stops, often at its first step in the second functional, once it is predicted to gain under 4 meV more in the first or 8 meV in the second, and that gain is counted. One that runs out of steps may have up to 50 meV left. The size correction (after Kumagai and Oba) uses a static permittivity of 19 to 22 by axis. Of three sites it is on the one that is lowest at a charge of +1, by 0.01 and 0.03 eV in PBEsol. Its other charges were started only there, and on another site its levels may differ.", "VASP then ran HSE06 on three of the defect's structures and on the perfect cell, with the atoms held. Those are the states that were stable in r²SCAN or might become so, and the hybrid hasn't tested any other charge. The valence-band top is the perfect cell's highest level, moved by r²SCAN's step from its k-point to the true top, and the gap of 3.7 eV is HSE06's by our DFT code. These values leave out spin–orbit coupling, which widens the ground state's gap by 0.04 eV.", "The study in r²SCAN has these doubts. At a charge of −1, but for the move of the conduction-band bottom to HSE06's, electrons are bound hardly more deeply than in the perfect crystal, if at all, and may lie on the host. So that charge isn't counted. Whether a charge more negative than +1 is stable isn't known, since that turns on an energy that this method can't give. The hybrid ran only on its structures, so a level beside a charge of −1 isn't settled here either.", "As the Fermi level rises through the gap, the defect's charge seems to go from +1 to −1. (+1/−1) isn't settled, and came out 2.72 eV above the valence-band top and 0.98 eV below the conduction-band bottom. It takes more than one electron at once, but there the charge 0 lies 0.05 eV higher, so near that a negative U isn't shown.", "Counting from the valence-band top, the study from r²SCAN's energies, in the same gap, has (+1/−1) at 2.76 eV. Not all of that study's levels are settled.", "At a charge of +1, it has 1 Sc at 2.20 Å, 1 Bi at 2.30 Å and 2 Sr at 2.53 to 2.69 Å, where O had 1 Bi at 2.09 Å, 1 Sc at 2.10 Å and 2 Sr at 2.52 to 2.65 Å. At a charge of −1, it has 1 Sc at 2.07 Å, 2 Sr at 2.43 to 2.58 Å and 1 Bi at 2.49 Å, where O had 1 Bi at 2.09 Å, 1 Sc at 2.10 Å and 2 Sr at 2.52 to 2.65 Å, and lies 0.4 Å off the site."]}, "run_times": {"this_property": ["Our DFT code, r²SCAN single point (20 atoms, 36 k-points): 10 s on 4 vCPUs (Intel Xeon).", "Our DFT code, HSE06 single point with band energies (20 atoms, 36 k-points, bands at 5 k-points): 91 s on 16 vCPUs (Intel Xeon).", "Our DFT code, r²SCAN single point with band energies (20 atoms, 64 k-points, bands at 4 k-points): 52 s on 4 vCPUs (Intel Xeon).", "Our DFT code, r²SCAN DFPT Γ-point phonons, permittivity and Born charges with their ground state (20 atoms, 60 k-points, 144-point k-mesh for the field's response in a reduced basis): 12 min on 16 vCPUs (Intel Xeon).", "pydefect, finite-size charge corrections, 12 runs: 2 to 3 s each on 4 vCPUs (AMD EPYC), summing to 28 s.", "Its runs, timed or not, include those on the perfect crystal, and the semilocal search for the defect's structures."]}}